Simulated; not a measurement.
{"property": "adsorption energy", "adsorbate": "TaCl5", "adsorbate_name": "tantalum pentachloride", "adsorbate_formula": "Cl5Ta", "surface": "Ru(0001), with a full layer of H in fcc hollows", "series": ["Adsorption of compounds of Ta on Ru(0001), with a full layer of H in fcc hollows, changing the ligands", "Adsorption of the compounds MCl5 on Ru(0001), with a full layer of H in fcc hollows, changing the central atom M", "Adsorption of TaCl5 on Ru(0001), changing how the surface is ended"], "definition": "The energy of the slab with one adsorbate, less those of the relaxed clean slab and the free adsorbate, so that a negative one means binding. It has no zero-point, thermal or spin–orbit term.", "method": "Plane-wave PAW DFT, with a dipole correction and Gaussian smearing of 0.2 eV, extrapolated to none. r²SCAN+rVV10 relaxed the slabs at a cutoff of 570 eV with a shifted 2×2 mesh, and their energies are single points with a shifted 3×3 mesh. rev-vdW-DF2 and vdW-DF2 each relaxed the lowest structure and its references again, with no search of its own (so a looser form may be lower in it) and with the slab scaled to its own lattice, at 510 eV (570 for vdW-DF2). The free adsorbate is in a box, at Γ with 0.01 eV of smearing. The DFT code's cutoffs are the middle of a smooth edge, and its single points have its search for lower electronic states. The slab's runs have no spin.", "slab": "The slab was cut from the bulk crystal, with 4 atomic layers. The lowest 2 are held at the bulk's places. Its cell has 64 Ru and 16 H, and one adsorbate on one side, which is 0.99 per nm².", "search": "The learned potential PET-MAD with D3 and another learned potential proposed poses from 208 starts and 48 further moves. DFT took a few steps in 10 trials, and went on to relax 4. The search was for the whole molecule, and didn't look for its reactions, whose products may lie much lower. Starts were put in contact, so a barrier may lie between the gas and a structure here.", "known_errors": "This sort of face wasn't checked against measurements. On others r²SCAN+rVV10 mostly bound small adsorbates too strongly, with mean errors of 23% for atoms, radicals and CO on bare metals, 31% for other molecules there and 41% on bare conducting compounds. Against the RPA on its own structures, on Cu, Ru, Mo and TiN, r²SCAN+rVV10 bound molecules more strongly by 0.42 eV on average (44%, in 38 cases), and atoms and radicals by 0.45 eV (12%, in 17). rev-vdW-DF2 did so by 21% and 13%. In 70 random cases, two searches that were at least as thorough as this one differed by over 0.05 eV in five (by up to 1.2 eV, or about 50%), and in a sixth only one of them found a minimum with the molecule whole. So a lower structure is missed in a few per cent or more. In 25 cases, 1.3 to 2 times the area moved the energy by 0.02 eV on average (1%), and 0.19 at most. On ten metallic faces two more held layers moved CO's and O's energies by 0.06 eV on average (2%), and by 0.13 at most.", "adsorption_energy_eV": {"r²SCAN+rVV10": -0.59, "rev-vdW-DF2": -0.46, "vdW-DF2": -0.44}, "agreement": "The 3 functionals agree on the sign. They span 0.15 eV, or 25% of r²SCAN+rVV10's value.", "log10_of_the_desorption_rate_per_s": {"about": "Only an estimate, which takes the binding energy for the barrier. Its prefactor of 1e16 per second is assumed, and could be off by two or three powers of ten. Each 0.1 eV of error in the energy is about another, and r²SCAN+rVV10 mostly binds too strongly, so the true rate is probably higher, and may lie outside the range. A reaction may come first.", "150 °C": {"r²SCAN+rVV10": 9, "range_over_the_functionals": [9, 11]}, "300 °C": {"r²SCAN+rVV10": 11, "range_over_the_functionals": [11, 12]}}, "in_r²SCAN+rVV10": {"geometry": {"about": "A bond here is a distance within 0.4 Å of the sum of two covalent radii, or 0.3 Å with H.", "binding": "No atom of it is within bonding distance of the surface, and it has no ordinary hydrogen bond.", "pair_that_comes_nearest_to_a_bond_ang": {"adsorbate Ta to surface Ru": 4.36}, "height_of_its_lowest_Cl_over_the_outermost_Ru_ang": 3.76, "its_most_changed_bonds_free_and_adsorbed_ang": {"Ta–Cl": [[2.267, 2.31], [2.267, 2.307], [2.267, 2.232], [2.319, 2.307]]}, "largest_move_in_the_slab_but_for_H_ang": {"Ru": 0.01}, "shortest_distance_to_its_periodic_images_ang": 6.54}, "parts_of_the_energy_eV": {"straining_the_slab": 0.0, "straining_the_adsorbate": 0.1, "joining_the_two_in_those_shapes": -0.69}, "rVV10's_term_within_the_whole_eV": -0.53, "bader_charges_e": {"net_on_the_adsorbate's_atoms": -0.06}, "dipole_of_the_free_adsorbate_debye": 0.01, "work_function_clean_and_covered_eV": [5.08, 4.87], "d_band_centre_of_the_clean_site_from_the_fermi_level_eV": {"Ru": -1.82}, "vibrations": {"about": "Harmonic and unscaled. The slab is fixed. Modes against the surface are rough, and those under 100 cm⁻¹ aren't listed.", "free_per_cm": [406, 405, 405, 365, 332, 188, 187, 167, 141, 141], "adsorbed_per_cm": [426, 392, 364, 364, 322, 211, 156, 155, 136, 130, 130], "change_of_zero_point_energy_on_adsorption_eV": 0.01}, "structure": {"about": "In Å, from the slab's nearest atom, with z along the outward normal.", "cell_ang": [[10.788, 0.0, 0.0], [-5.394, 9.343, 0.0], [0.0, 0.0, 28.0]], "adsorbate": ["Ta -3.27 -1.22 3.29", "Cl -5.43 -1.80 2.74", "Cl -3.30 -1.20 5.52", "Cl -1.09 -0.63 2.79", "Cl -3.85 0.95 2.74", "Cl -2.68 -3.39 2.79"], "nearest_atoms_of_the_slab": ["H 0.00 0.00 0.00", "H -2.71 -4.69 0.00", "H -4.05 2.34 0.00", "H -6.76 -2.35 0.00", "H -4.03 -2.34 0.00", "H -2.70 -0.03 0.01", "H -1.37 -2.34 0.01", "H -5.42 0.00 0.00", "Ru -5.40 -1.56 -1.03", "Ru -4.06 0.77 -1.03"]}}, "as_the_other_functionals_relaxed_it": {"rev-vdW-DF2": {"lattice_longer_by_percent": 0.5, "distance_from_its_Ta_to_Ru_ang": 4.48}, "vdW-DF2": {"lattice_longer_by_percent": 3.6, "distance_from_its_Ta_to_Ru_ang": 4.61}}, "orbital_levels_from_the_vacuum_eV": {"about": "An empty level within 1.2 eV of the vacuum is left out.", "r²SCAN+rVV10": {"free_adsorbate": {"highest_filled": -8.12, "lowest_empty": -4.33}}}, "runs_below": "They are those on the slab with its adsorbate, and any that ran out of memory. The references' had like inputs, and are left out with their warnings. The first steps were stopped after six on purpose, which the DFT code can call a failure.", "run_times": ["relaxations with a learned potential, and not DFT (86 atoms): 14 s on one shared H100.", "search for poses with the learned potential PET-MAD-S 1.6.0 and D3 (86 atoms): 781 s on 16 vCPUs (AMD EPYC).", "r²SCAN+rVV10 first steps from several poses in the DFT code, 3 runs (86 atoms): 706 to 1,643 s each on 8 vCPUs (AMD EPYC, Intel Xeon).", "r²SCAN+rVV10 relaxation, 3 runs (86 atoms): 74 to 820 s each on 8 vCPUs (AMD EPYC, Intel Xeon).", "r²SCAN+rVV10 forces at displaced structures, for vibrations, in the DFT code (86 atoms): 2,520 s on 8 vCPUs (AMD EPYC).", "run in the DFT code that needed more memory: 419 s on 8 vCPUs (AMD EPYC).", "r²SCAN+rVV10 single point (86 atoms): 352 s on 16 vCPUs (AMD EPYC).", "r²SCAN+rVV10 single point, 2 runs (86 atoms): 408 to 693 s each on 8 vCPUs (AMD EPYC, Intel Xeon).", "rev-vdW-DF2 relaxation (86 atoms): 321 s on 8 vCPUs (AMD EPYC).", "rev-vdW-DF2 single point (86 atoms): 180 s on 8 vCPUs (Intel Xeon).", "vdW-DF2 relaxation (86 atoms): 1,754 s on 8 vCPUs (Intel Xeon).", "vdW-DF2 single point (86 atoms): 160 s on 8 vCPUs (Intel Xeon)."]}